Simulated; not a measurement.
{"formula": "CsLi2Cd2F7", "space_group": "Imm2", "property": "band gap", "method": {"name": "HSE06, without phonons or spin–orbit coupling, but for the values that name the coupling", "program": "dft"}, "notes": ["Coordinates of k are in the reciprocal axes of the conventional cell."], "values": {"band_gap_eV": 5.62, "gap_type": "indirect", "valence_top_at": "zone-boundary point k = (0.5, 0, 0.5)", "conduction_bottom_at": "Γ", "least_direct_gap_eV": 6.94, "least_direct_gap_at": "Γ", "band_gap_with_spin_orbit_eV": 5.61}, "structure": {"cell": {"a": 4.395, "b": 17.784, "c": 4.414}, "sites": [["Cs", "2a", 0, 0, 0], ["Li", "4d", 0, 0.2502, 0.4796], ["Cd", "4d", 0, 0.3754, 0.9994], ["F", "2b", 0, 0.5, 0.0005], ["F", "4d", 0, 0.1338, 0.5011], ["F", "4d", 0, 0.2524, 0.0203], ["F", "4d", 0, 0.3667, 0.5007]], "relaxed_in": "r²SCAN", "starting_structure": "a calculated one from the Alexandria database"}, "ground_state": {"method": "r²SCAN", "program": "dft", "energy_above_hull_meV_per_atom": 80, "band_gap_eV": 4.33, "magnetic_order": "none"}, "notes_on_the_results": {"notes": ["The gap with spin–orbit coupling is HSE06's, less the 0.01 eV that the coupling takes from the gap in r²SCAN on this structure."], "on_the_method": {"known_error": "In our tests on ten ionic halides to which it gave 4 to 6 eV, HSE06 was 1.1 to 2.6 eV narrower than the measured band gap."}}, "run_times": {"this_property": ["HSE06 single point with band energies (12 atoms, 64 k-points, bands at 5 k-points): 24 s on 16 vCPUs (Intel Xeon).", "r²SCAN+SOC single point with band energies (12 atoms, 48 k-points, with a search for the band edges over many further k-points): 38 s on 16 vCPUs (Intel Xeon).", "Together these used 17 vCPU-minutes.", "Of these, the runs added for a study of the band edges with spin–orbit coupling (methods run: r²SCAN+SOC) used 10 vCPU-minutes.", "A calculation may also rest on runs that weren't added for it."]}}